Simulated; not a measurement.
{"formula": "NaInGeS4", "space_group": "Cmcm", "property": "effective masses", "method": {"name": "r²SCAN+rVV10 without spin–orbit coupling or phonons, as the bare bands' conductivity masses, averaged over each edge's carriers at 300 K", "program": "The DFT code and BoltzTraP2 26.3.1", "known_error": "In our tests against HSE06 with spin–orbit coupling, r²SCAN's mean masses were 8% off for the electrons of 12 semiconductors and 13% off for the holes of nine, which were mostly too light."}, "notes": ["A carrier's mass is the harmonic mean over directions.", "The distance to the next band is the least at one k-point, among the states within 0.1 eV of the edge.", "Coordinates of k are in the reciprocal axes of the conventional cell.", "The remaining notes are on the crystal's structure and ground state.", "The gap in r²SCAN+rVV10 is typically 20 to 30% too narrow, by our tests."], "structure": {"cell": {"a": 7.63, "b": 11.706, "c": 7.464}, "sites": [["Na", "4a", 0, 0, 0], ["In", "4c", 0, 0.3625, 0.25], ["Ge", "4c", 0, 0.6402, 0.25], ["S", "8f", 0, 0.241, 0.5195], ["S", "8g", 0.2241, 0.5178, 0.25]], "relaxed_in": "r²SCAN+rVV10", "starting_structure": "a calculated one from the Alexandria database"}, "values": {"electron_mass_mₑ": 0.29, "electron_masses_by_direction_mₑ": {"along c": 0.17, "along b": 0.45, "along a": 0.47}, "electron_density_of_states_mass_mₑ": 0.31, "effective_density_of_conduction_states_at_300_K_per_cm3": 4.4e+18, "conduction_bottom_at": "Γ", "distance_to_the_next_conduction_band_eV": 0.33, "hole_mass_mₑ": 1.7, "hole_masses_by_direction_mₑ": {"along c": 1.1, "along a": 1.2, "along b": 12}, "hole_density_of_states_mass_mₑ": 2.4, "effective_density_of_valence_states_at_300_K_per_cm3": 9.2e+19, "valence_top_at": "zone-boundary point k = (0, 1, 0)", "distance_to_the_next_valence_band_eV": 0.03}, "ground_state": {"method": "r²SCAN+rVV10", "program": "dft", "energy_above_hull_meV_per_atom": 34, "magnetic_order": "none"}, "run_times": {"this_property": ["r²SCAN+rVV10 single point with band energies, 6 runs (14 atoms, 36 k-points): from 8 s (bands at 39 k-points) to 31 s (bands at 320 k-points) on 16 vCPUs (Intel Xeon), summing to 1.9 min.", "r²SCAN+rVV10 single point with band energies (14 atoms, 36 k-points, bands at 1 k-point): 10 s on 4 vCPUs (Intel Xeon).", "BoltzTraP2, band interpolation and Boltzmann transport (14 atoms, 6 bands, 616 irreducible k-points): 16 s on 4 vCPUs (Intel Xeon).", "Together these used 32 vCPU-minutes."]}}